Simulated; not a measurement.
{"formula": "Ti8Nb2CrSb5", "space_group": "I422", "property": "magnetic ground state among collinear orders", "method": {"name": "r²SCAN", "program": "dft", "known_error": "On metals of V to Ni other than oxides and halides in our tests, it told rightly whether a magnet has a net moment or is an antiferromagnet in 82 of 96, made strong magnets' net moments 14% too large on average, and gave moments to 13 of 22 that have no magnetic order. Its competing phases and elements may have used any of our builds. Put on one zero, their energies agreed within 0.13 meV per atom in nine of ten, but about one magnetic run in fifty ended in another state."}, "notes": ["The moments are spins alone, and a site's is that within a sphere whose radius is about 0.4 of its atom's shortest bond.", "The values with spin–orbit coupling rest on a further run, with no atom moved and the spins started along c. All the others leave it out.", "r²SCAN puts the magnetic metals Cr, Fe and Co too low in energy beside many of their compounds, so one that has been made can seem unstable, most of all where that element is among its competing phases.", "Plain r²SCAN's moments in the antiferromagnetic metals that we tested were about right where the measured ones are large, but 1 to 2 μB too high where those are about 2 μB or less. Plain r²SCAN also gives moments, small or large, to many metals that have no magnetic order."], "caution": "Some of these results are doubtful; see the notes after them.", "structure": {"cell": {"a": 10.499, "c": 5.326}, "sites": [["Ti", "16k", 0.0725, 0.2207, 0.7623], ["Nb", "4c", 0, 0.5, 0], ["Cr", "2a", 0, 0, 0], ["Sb", "2b", 0, 0, 0.5], ["Sb", "8j", 0.3324, 0.8324, 0.25]], "relaxed_in": "r²SCAN", "starting_structure": "a calculated one, made by putting other elements into a structure from the Materials Project or the Crystallography Open Database and relaxing it with the learned potential PET-OMat"}, "values": {"magnetic_order": "antiferromagnetic", "kind_of_order_is_decided_in_this_method": true, "net_moment_μB_per_formula_unit": 0.0, "site_moments_μB": {"Ti": [0.3, -0.3], "Cr": [2.62, -2.62]}, "with_spin_orbit": {"sizes_of_spin_moments_μB": {"Ti": 0.29, "Cr": 2.64}}, "without_it_on_the_same_k_points": {"sizes_of_spin_moments_μB": {"Ti": 0.29, "Cr": 2.64}}, "list_of_orders": [{"order": "the ground state's order (spins opposed in none of the Cr–Cr pairs at 5.33 Å and all at 7.89 Å)", "energy_meV_per_magnetic_atom": -51}, {"order": "spins opposed in none of the Cr–Cr pairs at 5.33 Å and half at 7.89 Å", "energy_meV_per_magnetic_atom": -3.6}, {"order": "parallel spins on Cr", "energy_meV_per_magnetic_atom": 0}, {"order": "spins opposed in all of the Cr–Cr pairs at 5.33 Å and half at 7.89 Å", "energy_meV_per_magnetic_atom": 25}]}, "ground_state": {"method": "r²SCAN", "program": "dft", "energy_above_hull_meV_per_atom": 49}, "notes_on_the_results": {"notes": ["By their coarse meshes of k-points, the list's energies can be several meV off.", "Spins are parallel out to 5.33 Å, and opposed in all of the Cr–Cr pairs at 7.89 Å and in none at 10.50 Å. The spins form alternating (100) layers, 5.2 Å apart.", "This is the lowest state found from five collinear starts. The list's distances and energies, per Cr, are from rougher runs with fewer k-points, on the structure relaxed from parallel spins. With the full k-points, and relaxed only where that promised a gain, this state lies 53 meV per Cr below the state whose large Cr spins are parallel. Relaxing this order promised next to no gain, so its structure is the one to which the parallel start relaxed. The list leaves out the state without moments, which lies at +183."]}}